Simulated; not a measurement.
{"series": "on α-cristobalite SiO₂(101) with 4.9 single silanols per nm²: first MnL₂ binds at O–H and loses L as HL; and in this step HCOOH replaces the grafted group's L with O₂CH, releasing HL", "what_changes": "the ligand L", "about": "These values are gathered from the members' own records, and the series may have further members that aren't given here. A pair of members is compared in the methods that have both. The methods disagree on it if two put it in opposite orders, each by more than any stated margin, and it's otherwise too close to tell if one is within that margin. Signs are counted likewise. A percentage is null where the mean size is within the margin. Agreement between methods doesn't show that they're right.", "quantities": [{"quantity": "the barrier from the lowest earlier minimum on the surface to the saddle, in eV", "methods_and_checks": ["Plane-wave PAW DFT on slabs in the DFT code, with no zero-point terms. A learned potential proposed the structures, r²SCAN+rVV10 converged them, and any other method is a single point on those. This sort of step missed our check against measurements. Against 4 measured apparent activation energies, of silanes with silica's OH and of water with Al–CH₃, with zero-point terms added, r²SCAN+rVV10 was off by 0.27 eV on average (31% of their mean size), and too low in 2. On the same structures the error was 0.26 eV (30%) in HSE06-D3(BJ), 0.28 eV (33%) in rev-vdW-DF2, 0.48 eV (56%) in RPBE. Of 5 differences over 0.3 eV between those cases, r²SCAN+rVV10 had the right sign in 3, and was off by 0.45 eV (55%) on average. One reference was measured in supercritical CO₂, and one is our slope through two measured rates. No barrier of a metal precursor, or on a nitride, was checked. As a rough test of energies, one molecule's ligand exchanges in r²SCAN+rVV10 released this share of a whole cycle's measured heat, which includes the film's condensation: 72% for Al₂O₃. RPBE has no dispersion term, so can put a state that dispersion binds, as it does a large adsorbed molecule, far too high. The methods' agreement is therefore also counted without it."], "members": [{"member": "Cp", "note": "Its own record lists a doubt.", "r²SCAN+rVV10": 0.41, "HSE06-D3(BJ)": 0.47, "rev-vdW-DF2": 0.35, "RPBE": 0.19, "ωB97M-V": 0.62}, {"member": "EtCp", "r²SCAN+rVV10": 0.42, "HSE06-D3(BJ)": 0.48, "rev-vdW-DF2": 0.37, "RPBE": 0.16, "ωB97M-V": 0.65}, {"member": "iPr-amd", "note": "A path with no barrier was found."}], "agreement": {"margin": 0.03, "all methods but RPBE": {"on_each_member's_sign": {"agree": 2, "disagree": 0}, "on_each_pair's_order": {"agree": 0, "disagree": 0, "too_close_to_tell": 1}}, "all methods": {"on_each_member's_sign": {"agree": 2, "disagree": 0}, "on_each_pair's_order": {"agree": 0, "disagree": 0, "too_close_to_tell": 1}}, "HSE06-D3(BJ) against r²SCAN+rVV10": {"on_each_member's_sign": {"agree": 2, "disagree": 0}, "on_each_pair's_order": {"agree": 0, "disagree": 0, "too_close_to_tell": 1}, "mean_difference": 0.06, "mean_absolute_difference_as_percent_of_the_mean_size": 14.5, "mean_absolute_difference_in_changes_between_members_as_percent_of_their_mean_size": null}, "rev-vdW-DF2 against r²SCAN+rVV10": {"on_each_member's_sign": {"agree": 2, "disagree": 0}, "on_each_pair's_order": {"agree": 0, "disagree": 0, "too_close_to_tell": 1}, "mean_difference": -0.055, "mean_absolute_difference_as_percent_of_the_mean_size": 13.3, "mean_absolute_difference_in_changes_between_members_as_percent_of_their_mean_size": null}, "ωB97M-V against r²SCAN+rVV10": {"on_each_member's_sign": {"agree": 2, "disagree": 0}, "on_each_pair's_order": {"agree": 0, "disagree": 0, "too_close_to_tell": 1}, "mean_difference": 0.22, "mean_absolute_difference_as_percent_of_the_mean_size": 53.0, "mean_absolute_difference_in_changes_between_members_as_percent_of_their_mean_size": null}, "RPBE against r²SCAN+rVV10": {"on_each_member's_sign": {"agree": 2, "disagree": 0}, "on_each_pair's_order": {"agree": 0, "disagree": 0, "too_close_to_tell": 1}, "mean_difference": -0.24, "mean_absolute_difference_as_percent_of_the_mean_size": 57.8, "mean_absolute_difference_in_changes_between_members_as_percent_of_their_mean_size": null}}}, {"quantity": "the largest rise on the whole way from the reactants to the products, any desorption included, in eV", "methods_and_checks": ["Plane-wave PAW DFT on slabs in the DFT code, with no zero-point terms. A learned potential proposed the structures, r²SCAN+rVV10 converged them, and any other method is a single point on those. This sort of step missed our check against measurements. Against 4 measured apparent activation energies, of silanes with silica's OH and of water with Al–CH₃, with zero-point terms added, r²SCAN+rVV10 was off by 0.27 eV on average (31% of their mean size), and too low in 2. On the same structures the error was 0.26 eV (30%) in HSE06-D3(BJ), 0.28 eV (33%) in rev-vdW-DF2, 0.48 eV (56%) in RPBE. Of 5 differences over 0.3 eV between those cases, r²SCAN+rVV10 had the right sign in 3, and was off by 0.45 eV (55%) on average. One reference was measured in supercritical CO₂, and one is our slope through two measured rates. No barrier of a metal precursor, or on a nitride, was checked. As a rough test of energies, one molecule's ligand exchanges in r²SCAN+rVV10 released this share of a whole cycle's measured heat, which includes the film's condensation: 72% for Al₂O₃. RPBE has no dispersion term, so can put a state that dispersion binds, as it does a large adsorbed molecule, far too high. The methods' agreement is therefore also counted without it."], "members": [{"member": "Cp", "note": "Its own record lists a doubt.", "r²SCAN+rVV10": 0.73, "HSE06-D3(BJ)": 0.65, "rev-vdW-DF2": 0.61, "RPBE": 0.19, "ωB97M-V": 0.7}, {"member": "EtCp", "r²SCAN+rVV10": 0.93, "HSE06-D3(BJ)": 0.88, "rev-vdW-DF2": 0.9, "RPBE": 0.16, "ωB97M-V": 0.89}, {"member": "iPr-amd", "note": "A path with no barrier was found. The rise from the adsorbed complex is unknown."}], "agreement": {"margin": 0.03, "all methods but RPBE": {"on_each_member's_sign": {"agree": 2, "disagree": 0}, "on_each_pair's_order": {"agree": 1, "disagree": 0}}, "all methods": {"on_each_member's_sign": {"agree": 2, "disagree": 0}, "on_each_pair's_order": {"agree": 0, "disagree": 0, "too_close_to_tell": 1}}, "HSE06-D3(BJ) against r²SCAN+rVV10": {"on_each_member's_sign": {"agree": 2, "disagree": 0}, "on_each_pair's_order": {"agree": 1, "disagree": 0}, "mean_difference": -0.065, "mean_absolute_difference_as_percent_of_the_mean_size": 7.8, "mean_absolute_difference_in_changes_between_members_as_percent_of_their_mean_size": 15.0}, "rev-vdW-DF2 against r²SCAN+rVV10": {"on_each_member's_sign": {"agree": 2, "disagree": 0}, "on_each_pair's_order": {"agree": 1, "disagree": 0}, "mean_difference": -0.075, "mean_absolute_difference_as_percent_of_the_mean_size": 9.0, "mean_absolute_difference_in_changes_between_members_as_percent_of_their_mean_size": 45.0}, "ωB97M-V against r²SCAN+rVV10": {"on_each_member's_sign": {"agree": 2, "disagree": 0}, "on_each_pair's_order": {"agree": 1, "disagree": 0}, "mean_difference": -0.035, "mean_absolute_difference_as_percent_of_the_mean_size": 4.2, "mean_absolute_difference_in_changes_between_members_as_percent_of_their_mean_size": 5.0}, "RPBE against r²SCAN+rVV10": {"on_each_member's_sign": {"agree": 2, "disagree": 0}, "on_each_pair's_order": {"agree": 0, "disagree": 0, "too_close_to_tell": 1}, "mean_difference": -0.655, "mean_absolute_difference_as_percent_of_the_mean_size": 78.9, "mean_absolute_difference_in_changes_between_members_as_percent_of_their_mean_size": 115.0}}}, {"quantity": "the saddle's energy from the gas, in eV", "methods_and_checks": ["Plane-wave PAW DFT on slabs in the DFT code, with no zero-point terms. A learned potential proposed the structures, r²SCAN+rVV10 converged them, and any other method is a single point on those. This sort of step missed our check against measurements. Against 4 measured apparent activation energies, of silanes with silica's OH and of water with Al–CH₃, with zero-point terms added, r²SCAN+rVV10 was off by 0.27 eV on average (31% of their mean size), and too low in 2. On the same structures the error was 0.26 eV (30%) in HSE06-D3(BJ), 0.28 eV (33%) in rev-vdW-DF2, 0.48 eV (56%) in RPBE. Of 5 differences over 0.3 eV between those cases, r²SCAN+rVV10 had the right sign in 3, and was off by 0.45 eV (55%) on average. One reference was measured in supercritical CO₂, and one is our slope through two measured rates. No barrier of a metal precursor, or on a nitride, was checked. As a rough test of energies, one molecule's ligand exchanges in r²SCAN+rVV10 released this share of a whole cycle's measured heat, which includes the film's condensation: 72% for Al₂O₃. RPBE has no dispersion term, so can put a state that dispersion binds, as it does a large adsorbed molecule, far too high. The methods' agreement is therefore also counted without it."], "members": [{"member": "Cp", "note": "Its own record lists a doubt.", "r²SCAN+rVV10": -0.64, "HSE06-D3(BJ)": -0.5, "rev-vdW-DF2": -0.55, "RPBE": -0.04, "ωB97M-V": -0.35}, {"member": "EtCp", "r²SCAN+rVV10": -0.63, "HSE06-D3(BJ)": -0.48, "rev-vdW-DF2": -0.49, "RPBE": -0.03, "ωB97M-V": -0.34}, {"member": "iPr-amd", "note": "A path with no barrier was found."}], "agreement": {"margin": 0.03, "all methods but RPBE": {"on_each_member's_sign": {"agree": 2, "disagree": 0}, "on_each_pair's_order": {"agree": 0, "disagree": 0, "too_close_to_tell": 1}}, "all methods": {"on_each_member's_sign": {"agree": 1, "disagree": 0, "too_close_to_tell": 1}, "on_each_pair's_order": {"agree": 0, "disagree": 0, "too_close_to_tell": 1}}, "HSE06-D3(BJ) against r²SCAN+rVV10": {"on_each_member's_sign": {"agree": 2, "disagree": 0}, "on_each_pair's_order": {"agree": 0, "disagree": 0, "too_close_to_tell": 1}, "mean_difference": 0.145, "mean_absolute_difference_as_percent_of_the_mean_size": 22.8, "mean_absolute_difference_in_changes_between_members_as_percent_of_their_mean_size": null}, "rev-vdW-DF2 against r²SCAN+rVV10": {"on_each_member's_sign": {"agree": 2, "disagree": 0}, "on_each_pair's_order": {"agree": 0, "disagree": 0, "too_close_to_tell": 1}, "mean_difference": 0.115, "mean_absolute_difference_as_percent_of_the_mean_size": 18.1, "mean_absolute_difference_in_changes_between_members_as_percent_of_their_mean_size": null}, "ωB97M-V against r²SCAN+rVV10": {"on_each_member's_sign": {"agree": 2, "disagree": 0}, "on_each_pair's_order": {"agree": 0, "disagree": 0, "too_close_to_tell": 1}, "mean_difference": 0.29, "mean_absolute_difference_as_percent_of_the_mean_size": 45.7, "mean_absolute_difference_in_changes_between_members_as_percent_of_their_mean_size": null}, "RPBE against r²SCAN+rVV10": {"on_each_member's_sign": {"agree": 1, "disagree": 0, "too_close_to_tell": 1}, "on_each_pair's_order": {"agree": 0, "disagree": 0, "too_close_to_tell": 1}, "mean_difference": 0.6, "mean_absolute_difference_as_percent_of_the_mean_size": 94.5, "mean_absolute_difference_in_changes_between_members_as_percent_of_their_mean_size": null}}}, {"quantity": "the adsorption energy, in eV", "methods_and_checks": ["Plane-wave PAW DFT on slabs in the DFT code, with no zero-point terms. A learned potential proposed the structures, r²SCAN+rVV10 converged them, and any other method is a single point on those. This sort of step missed our check against measurements. Against 4 measured apparent activation energies, of silanes with silica's OH and of water with Al–CH₃, with zero-point terms added, r²SCAN+rVV10 was off by 0.27 eV on average (31% of their mean size), and too low in 2. On the same structures the error was 0.26 eV (30%) in HSE06-D3(BJ), 0.28 eV (33%) in rev-vdW-DF2, 0.48 eV (56%) in RPBE. Of 5 differences over 0.3 eV between those cases, r²SCAN+rVV10 had the right sign in 3, and was off by 0.45 eV (55%) on average. One reference was measured in supercritical CO₂, and one is our slope through two measured rates. No barrier of a metal precursor, or on a nitride, was checked. As a rough test of energies, one molecule's ligand exchanges in r²SCAN+rVV10 released this share of a whole cycle's measured heat, which includes the film's condensation: 72% for Al₂O₃. RPBE has no dispersion term, so can put a state that dispersion binds, as it does a large adsorbed molecule, far too high. The methods' agreement is therefore also counted without it."], "members": [{"member": "Cp", "note": "Its own record lists a doubt.", "r²SCAN+rVV10": -1.05, "HSE06-D3(BJ)": -0.97, "rev-vdW-DF2": -0.9, "RPBE": -0.23, "ωB97M-V": -0.96}, {"member": "EtCp", "r²SCAN+rVV10": -1.06, "HSE06-D3(BJ)": -0.96, "rev-vdW-DF2": -0.86, "RPBE": -0.19, "ωB97M-V": -0.99}, {"member": "iPr-amd", "r²SCAN+rVV10": -0.78, "HSE06-D3(BJ)": -0.67, "rev-vdW-DF2": -0.6, "RPBE": -0.12, "ωB97M-V": -0.74}], "agreement": {"margin": 0.03, "all methods but RPBE": {"on_each_member's_sign": {"agree": 3, "disagree": 0}, "on_each_pair's_order": {"agree": 2, "disagree": 0, "too_close_to_tell": 1}}, "all methods": {"on_each_member's_sign": {"agree": 3, "disagree": 0}, "on_each_pair's_order": {"agree": 2, "disagree": 0, "too_close_to_tell": 1}}, "HSE06-D3(BJ) against r²SCAN+rVV10": {"on_each_member's_sign": {"agree": 3, "disagree": 0}, "on_each_pair's_order": {"agree": 2, "disagree": 0, "too_close_to_tell": 1}, "mean_difference": 0.0967, "mean_absolute_difference_as_percent_of_the_mean_size": 10.0, "mean_absolute_difference_in_changes_between_members_as_percent_of_their_mean_size": 10.7}, "rev-vdW-DF2 against r²SCAN+rVV10": {"on_each_member's_sign": {"agree": 3, "disagree": 0}, "on_each_pair's_order": {"agree": 2, "disagree": 0, "too_close_to_tell": 1}, "mean_difference": 0.177, "mean_absolute_difference_as_percent_of_the_mean_size": 18.3, "mean_absolute_difference_in_changes_between_members_as_percent_of_their_mean_size": 17.9}, "ωB97M-V against r²SCAN+rVV10": {"on_each_member's_sign": {"agree": 3, "disagree": 0}, "on_each_pair's_order": {"agree": 2, "disagree": 0, "too_close_to_tell": 1}, "mean_difference": 0.0667, "mean_absolute_difference_as_percent_of_the_mean_size": 6.9, "mean_absolute_difference_in_changes_between_members_as_percent_of_their_mean_size": 17.9}, "RPBE against r²SCAN+rVV10": {"on_each_member's_sign": {"agree": 3, "disagree": 0}, "on_each_pair's_order": {"agree": 2, "disagree": 0, "too_close_to_tell": 1}, "mean_difference": 0.783, "mean_absolute_difference_as_percent_of_the_mean_size": 81.3, "mean_absolute_difference_in_changes_between_members_as_percent_of_their_mean_size": 75.0}}}, {"quantity": "the reaction energy, in eV", "methods_and_checks": ["Plane-wave PAW DFT on slabs in the DFT code, with no zero-point terms. A learned potential proposed the structures, r²SCAN+rVV10 converged them, and any other method is a single point on those. This sort of step missed our check against measurements. Against 4 measured apparent activation energies, of silanes with silica's OH and of water with Al–CH₃, with zero-point terms added, r²SCAN+rVV10 was off by 0.27 eV on average (31% of their mean size), and too low in 2. On the same structures the error was 0.26 eV (30%) in HSE06-D3(BJ), 0.28 eV (33%) in rev-vdW-DF2, 0.48 eV (56%) in RPBE. Of 5 differences over 0.3 eV between those cases, r²SCAN+rVV10 had the right sign in 3, and was off by 0.45 eV (55%) on average. One reference was measured in supercritical CO₂, and one is our slope through two measured rates. No barrier of a metal precursor, or on a nitride, was checked. As a rough test of energies, one molecule's ligand exchanges in r²SCAN+rVV10 released this share of a whole cycle's measured heat, which includes the film's condensation: 72% for Al₂O₃. RPBE has no dispersion term, so can put a state that dispersion binds, as it does a large adsorbed molecule, far too high. The methods' agreement is therefore also counted without it."], "members": [{"member": "Cp", "note": "Its own record lists a doubt.", "r²SCAN+rVV10": -0.6, "HSE06-D3(BJ)": -0.57, "rev-vdW-DF2": -0.56, "RPBE": -0.62, "ωB97M-V": -0.55}, {"member": "EtCp", "r²SCAN+rVV10": -0.51, "HSE06-D3(BJ)": -0.45, "rev-vdW-DF2": -0.45, "RPBE": -0.8, "ωB97M-V": -0.44}, {"member": "iPr-amd", "note": "In RPBE another of its products lies lower.", "r²SCAN+rVV10": -0.21, "HSE06-D3(BJ)": -0.14, "rev-vdW-DF2": -0.13, "RPBE": -0.65, "ωB97M-V": -0.2}], "agreement": {"margin": 0.03, "all methods but RPBE": {"on_each_member's_sign": {"agree": 3, "disagree": 0}, "on_each_pair's_order": {"agree": 3, "disagree": 0}}, "all methods": {"on_each_member's_sign": {"agree": 3, "disagree": 0}, "on_each_pair's_order": {"agree": 1, "disagree": 1, "too_close_to_tell": 1}}, "HSE06-D3(BJ) against r²SCAN+rVV10": {"on_each_member's_sign": {"agree": 3, "disagree": 0}, "on_each_pair's_order": {"agree": 3, "disagree": 0}, "mean_difference": 0.0533, "mean_absolute_difference_as_percent_of_the_mean_size": 12.1, "mean_absolute_difference_in_changes_between_members_as_percent_of_their_mean_size": 10.3}, "rev-vdW-DF2 against r²SCAN+rVV10": {"on_each_member's_sign": {"agree": 3, "disagree": 0}, "on_each_pair's_order": {"agree": 3, "disagree": 0}, "mean_difference": 0.06, "mean_absolute_difference_as_percent_of_the_mean_size": 13.6, "mean_absolute_difference_in_changes_between_members_as_percent_of_their_mean_size": 10.3}, "ωB97M-V against r²SCAN+rVV10": {"on_each_member's_sign": {"agree": 3, "disagree": 0}, "on_each_pair's_order": {"agree": 3, "disagree": 0}, "mean_difference": 0.0433, "mean_absolute_difference_as_percent_of_the_mean_size": 9.8, "mean_absolute_difference_in_changes_between_members_as_percent_of_their_mean_size": 15.4}, "RPBE against r²SCAN+rVV10": {"on_each_member's_sign": {"agree": 3, "disagree": 0}, "on_each_pair's_order": {"agree": 1, "disagree": 1, "too_close_to_tell": 1}, "mean_difference": -0.25, "mean_absolute_difference_as_percent_of_the_mean_size": 56.8, "mean_absolute_difference_in_changes_between_members_as_percent_of_their_mean_size": 107.7}}}]}